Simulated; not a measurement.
{"formula": "Mg2PoS", "space_group": "I-42d", "property": "relaxed structure and formation energy", "method": {"name": "r²SCAN+rVV10", "program": "our DFT code", "known_error": "On compounds with a large volume per atom in our tests, it missed measured formation enthalpies by 0.06 eV per atom and volumes by 1.7% on average."}, "notes": ["A learned potential took the relaxation's first steps, and DFT finished it. No distortion of lower symmetry was looked for, except any that an order of spins or orbitals brings, so the crystal may be unstable against one.", "The values with spin–orbit coupling rest on a further run, with no atom moved. All the others leave it out. In our tests on six compounds, our DFT code and VASP differed by 0.01 eV per atom on average in the coupling's effect on the formation energy.", "The hull is built from a list of measured and predicted phases of these elements, in the same method. Most of those were relaxed by a learned potential and then loosely by DFT, which in a few left the potential's cell as it was.", "Without spin–orbit coupling, which lowers free atoms of Tl, Pb, Bi and Po, the cohesive energy is too high.", "The density takes Po's mass number as 209.", "Our list of phases has no other structure of this formula, so none was compared.", "Nearly all the compounds of Po from which the hull is built are copies of like elements' compounds, so a missing competing phase is likelier than usual.", "Polonium has no stable isotope, so this crystal is radioactive.", "Without spin–orbit coupling, the gap in r²SCAN+rVV10 of a compound of Pb, Bi or Po can be far wider than the real one, as it is in PbTe and Bi₂Te₃.", "With spin–orbit coupling a gap in r²SCAN+rVV10 is usually too narrow, so it needn't be nearer the real one than the gap without."], "structure": {"cell": {"a": 6.154, "c": 12.069}, "sites": [["Mg", "8d", 0.3035, 0.25, 0.125], ["Po", "4a", 0, 0, 0], ["S", "4b", 0, 0, 0.5]], "relaxed_in": "r²SCAN+rVV10", "before_relaxation": {"source": "a guess, made by putting other elements into another crystal's structure, with its cell estimated from like compounds, by learned potentials and a fit to DFT's volumes", "space_group": "I-42d", "cell": {"a": 6.145, "c": 12.123}, "sites": [["Mg", "8d", 0.3024, 0.25, 0.125], ["Po", "4a", 0, 0, 0], ["S", "4b", 0, 0, 0.5]]}}, "values": {"formation_energy_eV_per_atom": -1.15, "energy_above_hull_meV_per_atom": 67, "cohesive_energy_eV_per_atom": 3.44, "band_gap_eV": 2.2, "gap_is_direct": true, "least_direct_gap_eV": 2.2, "density_g_per_cm3": 4.21, "volume_Å3_per_atom": 28.57, "magnetic_order": "none", "formation_energy_with_spin_orbit_eV_per_atom": -1.093, "band_gap_with_spin_orbit_eV": 1.81, "least_direct_gap_with_spin_orbit_eV": 1.81, "dimensions_of_bonding": 3, "is_polar": false, "nearest_neighbours_Å": {"Mg–S": 2.47, "Mg–Po": 2.85}, "neighbours": {"Mg": "2 S at 2.47 Å (121° apart) and 2 Po at 2.85 Å", "Po": "4 Mg at 2.85 Å [tetrahedron, angles 106 to 116°]", "S": "4 Mg at 2.47 Å [SMg₄ tetrahedron, angles 105 to 112°]"}, "shortest_distances_of_other_pairs_Å": {"Mg–Mg": 3.91}, "lowest_mixture_of_other_formulas": [{"formula": "MgPo", "space_group": "P6_3mc", "share_of_atoms": 0.5, "formation_energy_eV_per_atom": -0.733, "structure_is_by_analogy": true}, {"formula": "MgS", "space_group": "Fm-3m", "share_of_atoms": 0.5, "formation_energy_eV_per_atom": -1.699, "structure_is_from": "the Materials Project"}], "energy_above_that_mixture_meV_per_atom": 67}, "notes_on_the_results": {"notes": ["The formation energy is relative to hcp Mg, simple cubic Po and orthorhombic S₈.", "The relaxed crystal is itself among the listed phases, one built by analogy with a form of Mg₂TeS.", "No moments survive from a start with parallel spins.", "The band gap is direct, at Γ."]}, "run_times": {"relaxation_and_ground_state": ["The learned potential PET-MAD, first guess at the structure, which DFT may not use (8 atoms): 11 s on 4 vCPUs (Intel Xeon).", "Our DFT code, r²SCAN+rVV10 single point, 3 runs (8 atoms): from 22 s (32 k-points) to 72 s (36 k-points, spin-polarised) on 4 vCPUs (Intel Xeon), summing to 2.0 min.", "Our DFT code, r²SCAN+rVV10 relaxation (8 atoms, 36 k-points, 6 steps): 2.0 min on 4 vCPUs (Intel Xeon).", "Our DFT code, r²SCAN+rVV10 single point with band energies, 2 runs (8 atoms, 36 k-points): 20 s (bands at 11 k-points) and 32 s (bands at 50 k-points) on 4 vCPUs (Intel Xeon).", "Our DFT code, r²SCAN+rVV10+SOC single point with band energies (8 atoms, 32 k-points, bands at 8 k-points): 59 s on 4 vCPUs (Intel Xeon).", "Our DFT code, r²SCAN+rVV10+SOC single point with band energies (8 atoms, 32 k-points, with a search for the band edges over many further k-points): 67 s on 16 vCPUs (Intel Xeon).", "Together these used 42 vCPU-minutes."]}}